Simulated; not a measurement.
{"formula": "CsLuW2O8", "space_group": "P2/c", "property": "lattice thermal conductivity", "of": {"temperature_K": 600}, "method": {"name": "the phonons' Boltzmann equation with three-phonon, four-phonon and isotope scattering, and wave-like tunnelling between branches, on forces from r²SCAN", "program": "The DFT code, phono3py 4.13 and FourPhonon 1.3, with our own scripts for the force constants", "known_error": "In our test of r²SCAN near 300 K on 7 crystals with such strongly damped phonons, it was typically a factor of 1.4 from the measured value, and mostly too low."}, "notes": ["The conductivity is a mean over directions, for the perfect lattice as it is at 0 K, whether or not that survives to this temperature.", "The force constants were fitted to the forces in 70 randomly displaced supercells, with Born charges found by perturbation theory with r²SCAN.", "The strongest bonds set the cubic forces' share, which says little of a loosely held atom.", "The carriers' medians are weighted by the heat that each mode carries, and that of the free path needn't be the product of the other two. These medians follow whichever modes still carry the heat, so more scattering can raise them.", "The carriers' speed along a direction is only its part that way, and the figures that name no direction are of the mean.", "Branches are counted from the lowest at each wavevector.", "The phonons' mesh has 225 wavevectors, and a listed mode's share of the heat is that of all its equivalent wavevectors together. The modes nearest Γ also stand for the longer waves that the mesh misses, so their shares, and those of the lowest frequencies, depend on the mesh. The four-phonon rates are sampled at random, so the lifetime and share of a mode that is scattered mostly that way can be far off.", "Tunnelling between branches is in the conductivity, and is left out of the shares of the heat and of the medians.", "Wavevectors q are in the reciprocal axes of the conventional cell.", "The values leave out spin–orbit coupling.", "The remaining notes are on the crystal's structure and ground state.", "In a wide-gap oxide of Ti, V, Nb, Ta, Mo or W, the gap in r²SCAN is typically 0 to 15% below the measured edge of absorption, by our tests."], "caution": "Some of these results are doubtful; see the notes after them.", "structure": {"cell": {"a": 9.58, "b": 5.103, "c": 7.36, "beta": 95.17}, "sites": [["Cs", "2e", 0, 0.0868, 0.25], ["Lu", "2f", 0.5, 0.0211, 0.25], ["W", "4g", 0.3121, 0.482, 0.4987], ["O", "4g", 0.145, 0.3913, 0.9573], ["O", "4g", 0.2959, 0.183, 0.6224], ["O", "4g", 0.3346, 0.3442, 0.2662], ["O", "4g", 0.4496, 0.2535, 0.9754]], "relaxed_in": "r²SCAN", "starting_structure": "a measured one from the Crystallography Open Database"}, "values": {"conductivity_W_per_m_K": 1.2, "conductivity_by_axis_W_per_m_K": {"a": 0.53, "b": 1.3, "c": 1.9}, "isotopically_pure_conductivity_W_per_m_K": 1.2, "conductivity_in_100_nm_grains_W_per_m_K": 1.1, "conductivity_by_axis_within_one_100_nm_grain_W_per_m_K": {"a": 0.51, "b": 1.1, "c": 1.8}, "frequency_below_which_heat_is_carried_in_100_nm_grains_cm-1": {"50%": 62, "90%": 629}, "percent_of_heat_by_the_lowest_three_branches_in_100_nm_grains": 44, "lattice_thermal_diffusivity_mm2_per_s": 0.48, "isochoric_heat_capacity_MJ_per_m3_K": 2.54, "heat_carriers": {"median_free_path_nm": 3.2, "median_speed_km_per_s": 1.9, "median_lifetime_ps": 2.3, "percent_of_heat_capacity_that_carries_half_the_heat": 1.9}, "heat_carriers_along_the_best_direction": {"median_speed_km_per_s": 1.6, "median_lifetime_ps": 1.2, "percent_of_heat_capacity_that_carries_half_the_heat": 3.0}, "heat_carriers_along_the_worst_direction": {"median_speed_km_per_s": 0.92, "median_lifetime_ps": 3.8, "percent_of_heat_capacity_that_carries_half_the_heat": 0.39}, "frequency_below_which_heat_is_carried_cm-1": {"50%": 52, "90%": 456}, "percent_of_heat_by_frequency_cm-1": {"0 to 100": 68, "100 to 200": 12, "200 to 300": 5, "300 to 400": 2, "400 to 500": 2, "500 to 600": 0, "600 to 700": 3, "700 to 800": 4, "over 800": 3}, "percent_of_heat_by_branch": {"1": 16, "2": 17, "3": 16, "4": 1, "5": 2, "6": 2, "7 to 72": 45}, "modes_that_carry_the_most_heat": [{"branch": 3, "at": "q = (0, 1/9, 0)", "equivalent_wavevectors": 2, "frequency_cm-1": 33, "speed_km_per_s": 4.3, "lifetime_ps": 17, "percent_of_heat": 6.8}, {"branch": 3, "at": "q = (1/5, 1/9, 0)", "equivalent_wavevectors": 4, "frequency_cm-1": 36, "speed_km_per_s": 3.6, "lifetime_ps": 5.9, "percent_of_heat": 2.9}, {"branch": 2, "at": "q = (1/5, 1/9, 0)", "equivalent_wavevectors": 4, "frequency_cm-1": 20, "speed_km_per_s": 2.3, "lifetime_ps": 11, "percent_of_heat": 2.4}, {"branch": 2, "at": "q = (0, 0, 1/5)", "equivalent_wavevectors": 2, "frequency_cm-1": 24, "speed_km_per_s": 2.6, "lifetime_ps": 12, "percent_of_heat": 2.3}, {"branch": 2, "at": "q = (0, 1/9, 1/5)", "equivalent_wavevectors": 4, "frequency_cm-1": 31, "speed_km_per_s": 2.5, "lifetime_ps": 6.0, "percent_of_heat": 1.7}, {"branch": 2, "at": "q = (0, 1/9, 0)", "equivalent_wavevectors": 2, "frequency_cm-1": 18, "speed_km_per_s": 2.5, "lifetime_ps": 13, "percent_of_heat": 1.7}, {"branch": 1, "at": "q = (0, 0, 1/5)", "equivalent_wavevectors": 2, "frequency_cm-1": 16, "speed_km_per_s": 2.1, "lifetime_ps": 12, "percent_of_heat": 1.5}, {"branch": 3, "at": "q = (1/5, 0, 0)", "equivalent_wavevectors": 2, "frequency_cm-1": 18, "speed_km_per_s": 2.4, "lifetime_ps": 12, "percent_of_heat": 1.5}], "heat_capacity_weighted_anharmonic_linewidth_percent_of_frequency": 5.6, "cubic_forces_at_classical_thermal_displacements_percent_of_harmonic": 20, "four_phonon_percent_of_heat_carrying_phonons_scattering": 18, "tunnelling_percent_of_conductivity": 35}, "ground_state": {"method": "r²SCAN", "program": "dft", "energy_above_hull_meV_per_atom": 0, "magnetic_order": "none"}, "notes_on_the_results": {"notes": ["The conductivity would be 18% higher without four-phonon scattering, and 1% lower in the relaxation-time approximation.", "Our own correction for the longest sound waves, which phono3py's mesh samples poorly, gives 8% of the conductivity.", "The grains' walls are taken to scatter every phonon. The conductivity in grains includes 0.43 W/(m K) of tunnelling, which was calculated again with the walls' scattering added to the modes' widths. The values by axis within one grain include tunnelling.", "Tunnelling isn't calculated again for the mean values without four-phonon scattering and with one isotope of each element, but is held at 0.43 W/(m K).", "By the fitted force constants, the lowest optical mode at Γ is 49 cm⁻¹, moving the atoms mostly along a, with 98% of its kinetic energy on Cs; and the lowest mode of the waves that double the cell, at q = (1/2, 0, 0), is 19 cm⁻¹, moving the atoms mostly along c, with 52% of its kinetic energy on W, 27% on Lu and 18% on O. Under 40 cm⁻¹ the fit can be off by tens of cm⁻¹, and can hide a weak instability. A mode can be low because its atoms are heavy, so these shares needn't show which atom is held most loosely.", "At 600 K its phonons are strongly damped. Heat then also shifts their frequencies, which is left out, and can change the value by a third or more.", "A separate calculation of its harmonic spectrum, by frozen waves, found no imaginary mode at its own wavevectors."]}, "run_times": {"this_property": ["Drawing of randomly displaced supercells: 2 s on 4 vCPUs (AMD EPYC).", "r²SCAN single point, 68 runs: from 10 s (96 atoms, 4 k-points) to 35 s (120 atoms, 6 k-points) on 16 vCPUs (AMD EPYC), summing to 20 min.", "r²SCAN single point, 6 runs: from 20 s (72 atoms, 3 k-points) to 37 s (120 atoms, 1 k-point) on 4 vCPUs (AMD EPYC), summing to 3.0 min.", "r²SCAN DFPT permittivity and Born charges with their ground state (24 atoms, 32 k-points, further k-points of its own for the field's response): 20 s on 16 vCPUs (AMD EPYC).", "phono3py and FourPhonon, phonon Boltzmann transport with three-phonon scattering and randomly sampled four-phonon processes, after a fit of force constants to given forces (24 atoms, 225 three-phonon q-points): 7.4 min on 16 vCPUs (AMD EPYC).", "Together these used 7.7 vCPU-hours."]}}